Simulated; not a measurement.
{"formula": "Sc8BiSb2", "space_group": "C2/m", "property": "relaxed structure and formation energy", "method": {"name": "r²SCAN", "program": "our DFT code", "known_error": "On compounds other than oxides and halides in our tests, it missed measured formation enthalpies by 0.06 eV per atom and volumes by 1.6% on average. Its competing phases and elements may have used any of our builds. Put on one zero, their energies agreed within 0.13 meV per atom in nine of ten, but about one magnetic run in fifty ended in another state."}, "notes": ["A learned potential took the relaxation's first steps, and DFT finished it. No distortion of lower symmetry was looked for, except any that an order of spins or orbitals brings, so the crystal may be unstable against one.", "The values with spin–orbit coupling rest on a further run, with no atom moved and the spins started along c. All the others leave it out. In our tests on six compounds, our DFT code and VASP differed by 0.01 eV per atom on average in the coupling's effect on the formation energy.", "The hull is built from a list of measured and predicted phases of these elements, in the same method. Most of those were relaxed by a learned potential and then loosely by DFT, which in a few left the potential's cell as it was.", "In our tests the cohesive energies of 22 transition metals missed by 0.4 eV per atom on average, and a compound carries its elements' errors in proportion.", "Without spin–orbit coupling, which lowers free atoms of Tl, Pb, Bi and Po, the cohesive energy is too high.", "The states at the Fermi level are averaged over about 0.1 eV.", "A label such as Sc1 counts that element's sites, in the structure's order.", "Our list of phases has no other structure of this formula, so none was compared."], "caution": "Some of these results are doubtful; see the notes after them.", "structure": {"cell": {"a": 16.595, "b": 4.377, "c": 7.722, "beta": 112.58}, "sites": [["Sc", "4i", 0.0889, 0, 0.4653], ["Sc", "4i", 0.1797, 0, 0.9175], ["Sc", "4i", 0.3434, 0, 0.7663], ["Sc", "4i", 0.4549, 0, 0.2471], ["Bi", "2a", 0, 0, 0], ["Sb", "4i", 0.2892, 0, 0.3301]], "relaxed_in": "r²SCAN", "before_relaxation": {"source": "a calculated one from the Alexandria database", "space_group": "C2/m", "cell": {"a": 16.528, "b": 4.391, "c": 7.698, "beta": 111.83}, "sites": [["Sc", "4i", 0.0905, 0, 0.4653], ["Sc", "4i", 0.1804, 0, 0.9125], ["Sc", "4i", 0.3437, 0, 0.7672], ["Sc", "4i", 0.4566, 0, 0.2596], ["Bi", "2a", 0, 0, 0], ["Sb", "4i", 0.2859, 0, 0.3282]]}}, "values": {"formation_energy_eV_per_atom": -0.558, "energy_above_hull_meV_per_atom": 113, "cohesive_energy_eV_per_atom": 4.16, "band_gap_eV": 0.0, "states_at_fermi_level_per_eV_per_atom": 0.59, "unenhanced_sommerfeld_coefficient_mJ_per_K2_per_mol_of_atoms": 1.38, "density_g_per_cm3": 5.21, "volume_Å3_per_atom": 23.54, "magnetic_order": "antiferromagnetic", "kind_of_order_is_decided_in_this_method": true, "net_moment_μB_per_formula_unit": 0.0, "formation_energy_with_spin_orbit_eV_per_atom": -0.546, "band_gap_with_spin_orbit_eV": 0.0, "states_at_fermi_level_with_spin_orbit_per_eV_per_atom": 0.59, "dimensions_of_bonding": 3, "is_polar": false, "nearest_neighbours_Å": {"Sc–Sb": 2.99, "Sc–Sc": 3.04, "Sc–Bi": 3.18}, "neighbours": {"Sc1": "2 Sb at 2.99 Å, 8 Sc at 3.11 to 3.39 Å and 1 Bi at 3.32 Å", "Sc2": "3 Sb (1 at 3.00 and 2 at 3.08 Å), 8 Sc at 3.04 to 3.41 Å and 1 Bi at 3.28 Å [cuboctahedron]", "Sc3": "3 Sb (2 at 2.99 and 1 at 3.14 Å), 7 Sc at 3.29 to 3.45 Å and 2 Bi at 3.35 Å", "Sc4": "9 Sc at 3.04 to 3.61 Å, 1 Sb at 3.06 Å and 2 Bi at 3.18 Å [cuboctahedron]", "Bi": "12 Sc at 3.18 to 3.35 Å [cuboctahedron]", "Sb": "9 Sc at 2.99 to 3.14 Å"}, "shortest_distances_of_other_pairs_Å": {"Sb–Sb": 4.0}, "lowest_mixture_of_other_formulas": [{"formula": "Sc2Sb", "space_group": "P4/nmm", "share_of_atoms": 0.545, "formation_energy_eV_per_atom": -0.899, "structure_is_from": "the Materials Project"}, {"formula": "Sc2Bi", "space_group": "P4/nmm", "share_of_atoms": 0.273, "formation_energy_eV_per_atom": -0.66, "structure_is_by_analogy": true}, {"formula": "Sc", "share_of_atoms": 0.182}], "energy_above_that_mixture_meV_per_atom": 113}, "notes_on_the_results": {"notes": ["The formation energy is relative to hcp Sc (ferromagnetic in r²SCAN, unlike the real metal; the moments lower that metal by about 40 meV per Sc atom), rhombohedral Bi and rhombohedral Sb.", "DFT often gives a metal weak moments that the real one lacks, so this one's may not be real."]}, "run_times": {"relaxation_and_ground_state": ["The learned potential PET-MAD, first guess at the structure, which DFT may not use (11 atoms): 11 s on 4 vCPUs (Intel Xeon).", "Our DFT code, r²SCAN single point, 2 runs (11 atoms): 19 s (36 k-points, spin-polarised) and 31 s (200 k-points, light settings) on 4 vCPUs (Intel Xeon).", "Our DFT code, r²SCAN single point, 19 runs (spin-polarised): from 9 s (11 atoms, 200 k-points, light settings) to 2.3 min (22 atoms, 100 k-points, light settings) on 16 vCPUs, summing to 15 min.", "Our DFT code, r²SCAN relaxation, 2 runs (spin-polarised, 6 steps): 22 s (11 atoms, 160 k-points) and 65 s (22 atoms, 108 k-points) on 16 vCPUs (AMD EPYC).", "Our DFT code, r²SCAN single point with band energies (22 atoms, 216 k-points, bands at 168 k-points, spin-polarised): 2.3 min on 16 vCPUs (Intel Xeon).", "Our DFT code, r²SCAN single point with density of states (22 atoms, 40 k-points, 320-point k-mesh for the density of states, spin-polarised): 1.8 min on 16 vCPUs (Intel Xeon).", "Our DFT code, r²SCAN+SOC single point with density of states (22 atoms, 40 k-points, 320-point k-mesh for the density of states): 4.7 min on 16 vCPUs (Intel Xeon).", "Together these used 6.9 vCPU-hours."]}}